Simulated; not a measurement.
{"formula": "Sr6Sc2Al4O15", "space_group": "C2", "property": "point defect", "of": {"defect": "Sr on Sc's site"}, "method": {"name": "HSE06 supercell at one k-point, with the atoms held where r²SCAN left them after a search in PBEsol, and corrected for its size", "program": "VASP 6.6.1, with our DFT code for the band gap and the permittivities, and pydefect 0.10.1 for the correction", "known_error": "This sort of defect wasn't checked systematically, but donors' levels deeper than 0.1 eV were 0.3 eV from measured ones on average, and anion vacancies' 0.5 eV; it binds localised holes less deeply than our study in r²SCAN, by up to 2 eV in the widest gaps."}, "notes": ["Charges from +3 to −1 were calculated, in a supercell of 108 atoms whose images lie 11.7 Å apart. There, at one mean-value k-point, away from Γ, VASP relaxed 15 defect structures with PBEsol, and then, with r²SCAN, the best at each charge that the defect held. A relaxation stops, often at its first step in the second functional, once it is predicted to gain under 4 meV more in the first or 8 meV in the second, and that gain is counted. One that runs out of steps may have up to 50 meV left. The size correction (after Kumagai and Oba) uses a static permittivity of 13.2 to 18.2 by axis.", "This Sr has no valence electron left to give once the defect's charge is −1, so at +1 the further holes are on the host's atoms. Only the nearest neighbours are listed, so longer bonds may be left out.", "The remaining notes are on the crystal's structure and ground state.", "The gap in r²SCAN is typically 20 to 30% too narrow, by our tests."], "caution": "Some of these results are doubtful; see the notes after them.", "structure": {"cell": {"a": 17.215, "b": 5.626, "c": 7.559, "beta": 91.33}, "sites": [["Sr", "2a", 0, 0, 0], ["Sr", "2b", 0, 0.9401, 0.5], ["Sr", "4c", 0.1621, 0.5464, 0.9722], ["Sr", "4c", 0.1736, 0.5268, 0.4983], ["Sc", "4c", 0.1583, 0.0263, 0.2489], ["Al", "4c", 0.0153, 0.5007, 0.2283], ["Al", "4c", 0.1923, 0.0352, 0.7552], ["O", "2a", 0, 0.4846, 0], ["O", "4c", 0.0549, 0.2225, 0.2779], ["O", "4c", 0.0707, 0.6064, 0.6894], ["O", "4c", 0.0874, 0.7222, 0.2537], ["O", "4c", 0.1401, 0.03, 0.9535], ["O", "4c", 0.1616, 0.0296, 0.5303], ["O", "4c", 0.2383, 0.3012, 0.2278], ["O", "4c", 0.2472, 0.3006, 0.7664]], "relaxed_in": "r²SCAN", "starting_structure": "a guess, made by putting other elements into another crystal's structure, and relaxing or resizing it with learned potentials"}, "values": {"host_band_gap_eV": 5.78, "stable_charges": [1, -1], "further_charges_may_be_stable": true, "transition_levels": [{"charges": "+1/-1", "above_valence_band_eV": 1.01, "below_conduction_band_eV": 4.76}]}, "ground_state": {"method": "r²SCAN", "program": "our DFT code", "energy_above_hull_meV_per_atom": 0, "magnetic_order": "none"}, "notes_on_the_results": {"notes": ["VASP then ran HSE06 on three of the defect's structures and on the perfect cell, with the atoms held. Those are the states that were stable in r²SCAN or might become so, and the hybrid hasn't tested any other charge. The valence-band top is the perfect cell's highest level, moved by r²SCAN's step from its k-point to the true top, and the gap of 5.8 eV is HSE06's by our DFT code.", "As the Fermi level rises through the gap, the defect's charge goes from +1 to −1. (+1/−1) lies 1.01 eV above the valence-band top and 4.76 eV below the conduction-band bottom. It takes more than one electron at once, but there the charge 0 lies 0.10 eV higher, so near that a negative U isn't shown.", "Counting from the valence-band top, the study from r²SCAN's energies, in the same gap, has (+1/0) unsettled at 0.39 eV; (0/−1) at 1.44 eV. That study's energy at a charge of 0 isn't plain r²SCAN's, whose self-interaction tends to spread a carrier. The trapped hole's energy is taken from its orbital, as calculated in the same structure without that carrier.", "At a charge of −1, it has 6 O at 2.31 to 2.46 Å, where Sc had 6 O at 2.07 to 2.25 Å. At a charge of +1, it has 6 O at 2.29 to 2.50 Å, where Sc had 6 O at 2.07 to 2.25 Å, and lies 0.6 Å off the site, and one O atom has moved 1.7 Å off its site, and two O have formed a bond of 1.50 Å.", "At a charge of +1, HSE06 leaves a force of 0.8 eV/Å, net of any in the perfect cell, on an atom, so that state might gain up to some tenths of an eV by relaxing. With self-interaction taken out, the study in r²SCAN traps a hole 1.44 eV from the valence-band top, at a charge of 0. Methods can differ by half an eV or more on such a carrier, even on one structure.", "HSE06 often makes so wide a gap too narrow, by a few tenths of an eV or, in the widest, by over 2 eV, so levels may lie further from one edge or both than is given, and one just inside the true gap may be missed."]}, "run_times": {"this_property": ["Our DFT code, r²SCAN single point (27 atoms, 24 k-points): 25 s on 4 vCPUs (Intel Xeon).", "Our DFT code, HSE06 single point with band energies (27 atoms, 15 k-points, bands at 2 k-points): 97 s on 16 vCPUs (Intel Xeon).", "Our DFT code, r²SCAN single point with band energies (27 atoms, 50 k-points, bands at 4 k-points): 13 s on 16 vCPUs (Intel Xeon).", "Our DFT code, r²SCAN DFPT Γ-point phonons, permittivity and Born charges with their ground state (27 atoms, 24 k-points, further k-points of its own for the field's response): 82 s on 16 vCPUs (Intel Xeon).", "pydefect, finite-size charge corrections, 26 runs: 2 to 4 s each on 4 vCPUs (Intel Xeon), summing to 67 s.", "Its runs, timed or not, include those on the perfect crystal, and the semilocal search for the defect's structures."]}}